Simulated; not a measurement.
{"material": "amorphous Hf₂Si₂O₅N₂", "defect": "Ag in place of Si", "method": "These results are calculated by density functional theory, in the hybrid HSE06 unless a key names another functional. The film is modelled by 6 periodic cells, with no surface, which were chosen from 12 for a low energy, a wide gap and few dangling bonds. First the learned potential PET-MAD-S 1.6 quenched them from the melt at about 70 K/ps, with springs to keep hot anions from pairing. r²SCAN then aged each by keeping whichever of over 100 local disturbances lowered it, and r²SCAN+rVV10 relaxed it to zero stress. Plain r²SCAN then relaxed its atoms once more. Each site is a random Si atom of a cell. The film only relaxes about the defect, and isn't melted or annealed with it, so an impurity that was there during growth may be bonded otherwise. Our plane-wave PAW DFT code relaxed each charge at fixed volume and spin, first in r²SCAN (500 eV) from distorted starts and from the neighbouring charges' structures, and then in HSE06 (450 eV) from the best of those, at Γ. Spin–orbit coupling and zero-point motion are left out. Charged cells have Kumagai and Oba's correction, and vertical levels that of Gake et al., both in our own code, with the film's dielectric constants from perturbation theory in r²SCAN, at Γ in one to three of its cells.", "known_error": "In our tests, mostly on vacancies, H and main-group guests in oxides and nitrides, a site's thermodynamic level in HSE06 moved by 0.05 eV in VASP at the same structures (root mean square), by 0.2 in a cell four times as large, and by 0.2 with 60% more starts, which moved a mean of six sites by 0.1. Most hardly moved, and a few by 1 eV or more. Those starts moved HSE06's vertical levels by 0.4 eV, and formation energies in both HSE06 and r²SCAN by 0.2, apart from two sites in Si₃N₄. Where we compared them, HSE06's gaps of such cells lay from about 1.5 eV under measured ones (SiO₂ and AlN) to about 1 over (Nb₂O₅), so whether a level near an edge is in a real film's gap isn't settled.", "check_against_measurements": "We found no measured level of an identified defect in an amorphous nitride. In HSE06, eleven vertical levels in amorphous oxides were 0.9 eV from measured absorption, photoemission and detrapping energies (root mean square), which misses our bar of 0.6, though an absorption also has the attraction that these leave out. The error in a change was 1.2 eV, against 2.1 for predicting none. HSE06's thermodynamic levels in two silicate glasses failed against redox potentials in melts: under 80% of pairs were in order, and changes were worse than predicting none. A melt compensates each charge and these cells don't, and the errors follow the defect's charge, by about 1 eV for each unit.", "warnings": [], "definitions": "A level is the Fermi level at which two relaxed charges are equal in energy, whatever barrier lies between them. A vertical level keeps the atoms of its first charge, and has no attraction between electron and hole. Each method's edges are its own highest filled and lowest empty levels of the same cell with nothing added. They can be tail states, and they and the film's own traps can lie on the miscoordinated atoms that a fast quench leaves. U is the level at which a charge gains an electron less that at which it loses one. It is given only at sites where every carrier is on or beside the defect, and the spin on the Ag changes in both steps with no bond between anions made or broken, so its mean needn't be the difference of the mean levels. A carrier counts as spread if under about half of it lies in a sphere of 15 atoms' volume. So small a cell can't hold a shallow, hydrogen-like state. A state with no unpaired electron is spin-restricted. Each method has its own state of each charge, which is the lowest that it found, except that one with a spread carrier has to be 0.7 eV lower to count, and one with a carrier trapped elsewhere 0.5 eV. Charges that weren't tried can be lower, as the film itself can trap further carriers. A bond is any contact within 0.45 Å of the covalent radii's sum that no third atom bridges at over 80°. Formation energies have the Fermi level at the method's own valence edge, and exchange atoms with fcc Ag and Si. They leave out what the glass itself gained, where undoing the defect shows a gain. If the Ag held all the change, its formal valence would be the charge plus 4. An atom's spin or share is that in its Voronoi cell.", "charges_tried": ["0", "−1", "−2", "−3"], "site": "4 of 6", "place_angstrom": [10.62, 4.28, 5.64], "bonds_of_the_Si_that_was_there_in_r2scan": "O at 1.61, O at 1.62, O at 1.65, N at 1.72 Å", "the_host_cells_atoms_by_number_of_bonds_in_r2scan": {"Hf": {"5": 7, "6": 10, "7": 2, "9": 1}, "N": {"3": 12, "4": 8}, "O": {"2": 21, "3": 29}, "Si": {"4": 19, "5": 1}}, "structure_before_relaxing_made_from_the_r2scan_host": {"lattice_angstrom": [[10.876, -0.064, -0.208], [-0.064, 11.077, -0.252], [-0.207, -0.256, 11.695]], "positions_angstrom": {"Hf1": [4.78, 10.76, 4.33], "Hf2": [4.6, 4.97, 7.13], "Hf3": [8.33, 6.34, 6.22], "Hf4": [5.16, 3.08, 9.85], "Hf5": [0.09, 10.51, 6.63], "Hf6": [8.18, 7.62, 2.85], "Hf7": [7.34, 10.61, 2.22], "Hf8": [6.65, -0.38, 10.93], "Hf9": [1.3, 1.28, 0.93], "Hf10": [2.22, 3.99, 10.44], "Hf11": [4.92, 8.63, 1.07], "Hf12": [3.78, 6.69, 9.64], "Hf13": [10.32, 2.46, 8.62], "Hf14": [0.69, 7.73, 10.58], "Hf15": [10.52, 0.1, 3.29], "Hf16": [7.01, 2.77, 0.82], "Hf17": [1.5, 6.82, 6.31], "Hf18": [8.03, 11.08, 7.68], "Hf19": [4.77, 5.28, 1.6], "Hf20": [4.99, 7.99, 6.64], "N21": [1.23, 8.74, 6.93], "N22": [5.94, 4.15, 11.49], "N23": [5.22, 6.91, -0.14], "N24": [10.38, 5.94, 6.03], "N25": [1.42, 2.44, 9.31], "N26": [2.34, 0.2, 10.92], "N27": [2.92, 3.88, 3.04], "N28": [2.6, 6.42, 4.58], "N29": [2.5, 8.68, 9.62], "N30": [9.64, 3.83, 10.02], "N31": [3.97, 4.68, 9.17], "N32": [8.99, 10.16, 6.06], "N33": [3.35, 6.75, 7.4], "N34": [7.63, 6.15, 10.36], "N35": [4.21, 8.77, 4.86], "N36": [0.73, 7.76, 0.91], "N37": [2.93, 9.2, 0.6], "N38": [7.1, 5.98, 1.68], "N39": [9.95, 5.52, 0.33], "N40": [0.99, 3.45, 0.55], "O41": [4.41, 1.54, 3.95], "O42": [8.0, 5.79, 4.16], "O43": [3.06, 1.56, 1.74], "O44": [8.05, 7.36, 7.91], "O45": [10.43, 0.84, 11.08], "O46": [8.97, 2.98, 0.71], "O47": [1.92, 6.05, 10.22], "O48": [5.91, 6.26, 6.28], "O49": [10.16, 6.56, 9.58], "O50": [6.83, 10.48, 4.31], "O51": [2.95, 5.06, 0.72], "O52": [0.26, 1.72, 2.59], "O53": [1.83, -0.13, 8.32], "O54": [3.73, 4.13, 5.65], "O55": [3.91, 1.2, 8.81], "O56": [4.19, 7.27, 2.45], "O57": [6.6, 0.81, 1.16], "O58": [8.64, 1.17, 3.49], "O59": [5.48, 5.11, 3.51], "O60": [5.2, 10.19, 2.43], "O61": [0.64, 0.15, 5.17], "O62": [4.99, 0.52, 6.43], "O63": [2.11, 8.69, 3.16], "O64": [3.95, 9.69, 7.68], "O65": [9.67, 3.47, 4.57], "O66": [7.55, 3.47, 2.97], "O67": [4.72, 9.78, 11.01], "O68": [9.97, 7.06, 2.67], "O69": [0.77, 10.41, 1.72], "O70": [10.16, 0.51, 8.09], "O71": [6.14, -0.03, 8.81], "O72": [5.58, 7.3, 8.75], "O73": [7.81, 8.03, 4.84], "O74": [7.32, 2.53, 5.41], "O75": [7.0, 8.71, 1.55], "O76": [5.14, 3.16, 1.84], "O77": [10.6, 3.35, 6.96], "O78": [6.58, 9.43, 6.66], "O79": [10.43, 9.32, 10.37], "O80": [1.26, 4.31, 5.27], "O81": [3.6, 2.69, 10.92], "O82": [8.03, 4.54, 6.93], "O83": [9.02, 9.62, 2.91], "O84": [6.49, 1.7, 10.66], "O85": [7.12, 8.82, 10.09], "O86": [5.87, 3.34, 7.69], "O87": [8.47, -0.17, 9.84], "O88": [0.91, 5.44, 2.44], "O89": [8.6, 10.68, 0.28], "O90": [8.11, 2.01, 7.83], "Si91": [10.18, 3.81, 0.02], "Si92": [-0.07, 6.49, 1.67], "Si93": [9.51, 10.56, 10.77], "Si94": [2.67, 4.69, 4.55], "Si95": [1.86, 4.35, 1.74], "Si96": [8.36, 2.63, 4.15], "Si97": [4.78, 0.11, 7.95], "Si98": [7.03, 5.05, 3.13], "Si99": [7.62, 9.53, 5.4], "Si100": [3.04, 9.82, 10.88], "Si101": [2.33, 9.36, 8.07], "Si102": [9.25, 5.5, 10.38], "Si103": [1.62, 9.0, 1.64], "Si104": [3.32, 7.76, 3.81], "Si105": [7.16, 7.45, 9.27], "Si106": [7.31, 3.11, 6.94], "Si107": [6.72, 6.01, -0.08], "Si108": [2.34, 1.04, 9.47], "Si109": [3.94, 2.45, 2.72], "Ag110": [10.62, 4.28, 5.64]}}, "gap_in_hse06_ev": 4.31, "gap_in_r2scan_ev": 3.32, "levels": [{"charges": "0/−1", "above_valence_edge_in_hse06_ev": 1.26, "below_conduction_edge_in_hse06_ev": 3.05, "above_valence_edge_in_r2scan_ev": 0.43, "notes_on_hse06": ["Here a carrier lies mainly on the film's atoms beyond the defect's first neighbours at charge −1, in a trap that the film has anyway or that the defect made."]}, {"charges": "−1/−2", "above_valence_edge_in_hse06_ev": 1.85, "below_conduction_edge_in_hse06_ev": 2.46, "above_valence_edge_in_r2scan_ev": 1.2, "notes_on_hse06": ["Here a carrier lies mainly on the film's atoms beyond the defect's first neighbours at charge −1, in a trap that the film has anyway or that the defect made."]}, {"charges": "−2/−3", "above_valence_edge_in_hse06_ev": 2.5, "below_conduction_edge_in_hse06_ev": 1.81, "above_valence_edge_in_r2scan_ev": 1.86, "notes_on_hse06": ["Here the spin changes on the atoms beside the Ag, and hardly on the Ag itself."]}], "vertical_levels": [{"from_charge": "0", "to_charge": "−1", "above_valence_edge_in_hse06_ev": 3.8, "below_conduction_edge_in_hse06_ev": 0.51}, {"from_charge": "−2", "to_charge": "−1", "above_valence_edge_in_hse06_ev": 0.75, "below_conduction_edge_in_hse06_ev": 3.56}, {"from_charge": "−2", "to_charge": "−3", "above_valence_edge_in_hse06_ev": 3.86, "below_conduction_edge_in_hse06_ev": 0.45}, {"from_charge": "−3", "to_charge": "−2", "above_valence_edge_in_hse06_ev": 1.36, "below_conduction_edge_in_hse06_ev": 2.96}], "states_in_hse06": [{"charge": "0", "unpaired_electrons": 1, "carriers": "on or beside the defect", "lowest_of_the_charges_tried_at_fermi_levels": "below 1.26 eV", "formation_energy_in_r2scan_ev": 8.6, "bonds_of_the_added_Ag": "N at 2.27, O at 2.34, O at 2.56 Å", "new_bonds_between_anions": ["N24–O77 at 1.41 Å"], "atoms_with_most_spin": [{"atom": "N24", "spin": 0.85, "from_the_added_atom_angstrom": 2.3, "bonds": "O at 1.41, Hf at 2.24, Ag at 2.27 Å"}, {"atom": "O77", "spin": 0.1, "from_the_added_atom_angstrom": 2.7, "bonds": "N at 1.41, Si at 1.70, Hf at 2.26 Å"}], "other_minima": [{"uncorrected_energy_over_this_in_hse06_ev": 0.1, "unpaired_electrons": 1, "carriers": "some trapped elsewhere in the film"}, {"uncorrected_energy_over_this_in_hse06_ev": 0.41, "unpaired_electrons": 1, "carriers": "some trapped elsewhere in the film"}, {"uncorrected_energy_over_this_in_hse06_ev": 0.68, "unpaired_electrons": 1, "carriers": "some trapped elsewhere in the film"}], "unpaired_electrons_tried_in_either_method": [1, 3], "starts": {"HSE06": 4, "r²SCAN": 21}, "largest_force_ev_per_angstrom": 0.02, "relaxed_positions_of_atoms_that_moved_over_0.15_angstrom": {"Hf1": [4.89, 10.88, 4.13], "Hf2": [4.53, 5.08, 7.32], "Hf3": [7.5, 6.88, 6.06], "Hf4": [5.23, 2.92, 9.63], "Hf5": [-0.36, 10.38, 7.07], "Hf6": [8.51, 8.24, 3.04], "Hf7": [7.31, 10.82, 1.72], "Hf8": [6.51, -0.56, 10.4], "Hf10": [2.39, 3.9, 10.46], "Hf13": [10.61, 3.15, 8.36], "Hf14": [0.59, 7.72, 10.35], "Hf15": [10.65, 0.32, 3.62], "Hf16": [7.07, 2.96, 1.03], "Hf17": [1.22, 6.41, 6.84], "Hf18": [8.12, 12.07, 7.9], "Hf19": [4.77, 5.39, 1.79], "Hf20": [4.31, 7.94, 6.14], "N21": [0.71, 8.41, 7.48], "N22": [6.27, 3.78, 11.08], "N23": [5.24, 6.72, -0.04], "N24": [11.14, 5.41, 4.85], "N27": [2.99, 4.11, 3.13], "N28": [2.97, 6.64, 4.81], "N32": [8.41, 10.57, 6.65], "N33": [3.18, 6.73, 7.54], "N35": [3.96, 9.09, 4.43], "N36": [0.58, 7.97, 0.68], "N37": [2.99, 9.26, 0.75], "N38": [6.95, 5.35, 1.5], "O41": [4.3, 1.65, 4.02], "O42": [7.76, 6.53, 3.92], "O43": [3.11, 1.81, 1.72], "O44": [7.99, 7.21, 7.91], "O45": [10.35, 0.66, 11.46], "O46": [9.06, 3.03, 0.89], "O48": [5.6, 6.35, 6.14], "O51": [3.13, 4.86, 0.7], "O52": [0.56, 1.87, 2.88], "O53": [1.47, -0.3, 8.53], "O55": [3.65, 0.96, 8.59], "O57": [6.73, 1.04, 0.39], "O58": [7.26, 1.55, 2.9], "O59": [5.56, 5.26, 3.65], "O60": [5.33, 10.43, 2.13], "O61": [0.38, -0.27, 5.59], "O62": [5.04, 0.26, 6.37], "O63": [1.73, 8.41, 3.04], "O64": [3.36, 9.58, 7.21], "O65": [9.37, 1.72, 4.4], "O66": [7.94, 3.87, 3.45], "O67": [4.72, 9.64, 11.07], "O68": [9.99, 7.2, 2.53], "O69": [0.84, 10.54, 1.89], "O70": [10.21, 1.08, 7.98], "O71": [5.52, -0.94, 8.72], "O72": [5.57, 6.78, 8.79], "O73": [8.56, 8.53, 5.09], "O74": [7.09, 2.5, 5.52], "O75": [7.03, 8.65, 1.77], "O76": [5.22, 3.27, 2.0], "O77": [12.26, 4.62, 5.19], "O78": [6.3, 8.72, 6.13], "O79": [10.37, 9.34, 10.08], "O80": [0.5, 4.91, 7.87], "O81": [3.73, 2.5, 10.77], "O82": [7.96, 4.95, 6.11], "O83": [9.06, 10.22, 2.76], "O84": [6.48, 1.34, 9.24], "O85": [7.04, 8.64, 9.98], "O86": [6.08, 3.72, 7.65], "O88": [1.14, 5.74, 2.24], "O89": [8.48, 10.33, 0.11], "O90": [8.58, 2.94, 7.59], "Si92": [-0.03, 6.65, 1.52], "Si94": [2.9, 4.93, 4.67], "Si96": [7.93, 2.36, 4.13], "Si97": [4.48, -0.2, 7.78], "Si98": [7.1, 5.25, 3.18], "Si99": [7.48, 9.72, 5.59], "Si101": [2.03, 9.21, 8.16], "Si104": [3.12, 7.86, 3.64], "Si105": [7.09, 7.22, 9.26], "Si106": [7.4, 3.6, 6.7], "Si107": [6.68, 5.7, -0.19], "Si108": [2.21, 0.94, 9.49], "Si109": [3.95, 2.61, 2.8], "Ag110": [10.5, 3.83, 3.35]}}, {"charge": "−1", "unpaired_electrons": 2, "carriers": "some trapped elsewhere in the film", "lowest_of_the_charges_tried_at_fermi_levels": "above 1.26 eV and below 1.85 eV", "formation_energy_in_r2scan_ev": 9.04, "correction_included_in_hse06_ev": 0.04, "bonds_of_the_added_Ag": "O at 2.10, O at 2.26, O at 2.38 Å", "atoms_with_most_spin": [{"atom": "N24", "spin": 1.82, "from_the_added_atom_angstrom": 3.8, "bonds": "Hf at 2.21, Hf at 2.25 Å"}], "unpaired_electrons_tried_in_either_method": [0, 2], "starts": {"HSE06": 1, "r²SCAN": 38}, "largest_force_ev_per_angstrom": 0.029, "relaxed_positions_of_atoms_that_moved_over_0.15_angstrom": {"Hf1": [4.9, 10.92, 4.13], "Hf2": [4.46, 5.04, 7.21], "Hf3": [7.69, 6.89, 6.09], "Hf4": [5.24, 2.93, 9.59], "Hf5": [-0.32, 10.36, 7.04], "Hf6": [8.5, 8.21, 2.98], "Hf7": [7.3, 10.84, 1.72], "Hf8": [6.54, -0.52, 10.42], "Hf10": [2.4, 3.91, 10.43], "Hf13": [10.63, 3.12, 8.34], "Hf14": [0.6, 7.7, 10.32], "Hf15": [10.68, 0.23, 3.56], "Hf16": [7.06, 2.98, 1.0], "Hf17": [1.18, 6.36, 6.74], "Hf18": [8.13, 12.05, 7.87], "Hf19": [4.76, 5.41, 1.8], "Hf20": [4.38, 7.9, 6.15], "N21": [0.75, 8.45, 7.46], "N22": [6.28, 3.79, 11.05], "N23": [5.25, 6.71, -0.02], "N24": [9.92, 6.62, 6.06], "N27": [2.96, 4.12, 3.12], "N28": [3.1, 6.69, 4.8], "N32": [8.45, 10.55, 6.61], "N33": [3.18, 6.75, 7.54], "N35": [3.98, 9.15, 4.46], "N36": [0.62, 7.92, 0.65], "N37": [3.01, 9.26, 0.73], "N38": [6.95, 5.34, 1.5], "O41": [4.29, 1.69, 4.03], "O42": [7.73, 6.55, 3.9], "O43": [3.12, 1.82, 1.72], "O45": [10.38, 0.68, 11.4], "O48": [5.64, 6.32, 6.22], "O49": [10.09, 6.45, 9.48], "O51": [3.12, 4.87, 0.69], "O52": [0.62, 1.79, 2.88], "O53": [1.52, -0.28, 8.5], "O54": [3.42, 4.18, 5.81], "O55": [3.72, 0.95, 8.61], "O57": [6.69, 1.05, 0.39], "O58": [7.28, 1.59, 2.86], "O59": [5.58, 5.21, 3.66], "O60": [5.33, 10.44, 2.13], "O61": [0.42, -0.29, 5.54], "O62": [5.07, 0.3, 6.37], "O63": [1.78, 8.4, 3.02], "O64": [3.44, 9.58, 7.23], "O65": [9.4, 1.7, 4.34], "O66": [8.01, 3.9, 3.45], "O68": [10.01, 7.19, 2.5], "O69": [0.83, 10.49, 1.84], "O70": [10.22, 1.07, 7.95], "O71": [5.64, -0.91, 8.68], "O72": [5.57, 6.92, 8.87], "O73": [8.58, 8.61, 4.97], "O74": [7.12, 2.45, 5.47], "O75": [7.03, 8.67, 1.71], "O76": [5.21, 3.28, 1.98], "O77": [12.01, 5.07, 4.84], "O78": [6.37, 8.7, 6.06], "O79": [10.38, 9.33, 10.11], "O80": [0.61, 4.79, 7.77], "O81": [3.74, 2.52, 10.75], "O82": [7.88, 4.91, 6.09], "O83": [9.05, 10.2, 2.72], "O84": [6.53, 1.37, 9.25], "O85": [7.08, 8.67, 10.1], "O86": [6.0, 3.64, 7.57], "O88": [1.11, 5.69, 2.24], "O89": [8.51, 10.42, 0.12], "O90": [8.54, 2.93, 7.58], "Si92": [-0.02, 6.61, 1.5], "Si94": [2.71, 5.01, 4.61], "Si96": [7.97, 2.38, 4.09], "Si97": [4.54, -0.2, 7.78], "Si98": [7.11, 5.24, 3.19], "Si99": [7.5, 9.74, 5.53], "Si101": [2.08, 9.21, 8.14], "Si104": [3.18, 7.92, 3.65], "Si105": [7.09, 7.28, 9.32], "Si106": [7.35, 3.56, 6.67], "Si107": [6.68, 5.7, -0.19], "Si109": [3.94, 2.64, 2.8], "Ag110": [10.87, 3.42, 4.21]}}, {"charge": "−2", "unpaired_electrons": 1, "carriers": "on or beside the defect", "lowest_of_the_charges_tried_at_fermi_levels": "above 1.85 eV and below 2.50 eV", "formation_energy_in_r2scan_ev": 10.24, "correction_included_in_hse06_ev": 0.01, "bonds_of_the_added_Ag": "O at 2.23, N at 2.30, O at 2.38 Å", "atoms_with_most_spin": [{"atom": "N24", "spin": 0.85, "from_the_added_atom_angstrom": 2.3, "bonds": "Hf at 2.06, Hf at 2.13, Ag at 2.30 Å"}], "other_minima": [{"uncorrected_energy_over_this_in_hse06_ev": 0.12, "unpaired_electrons": 1, "carriers": "some trapped elsewhere in the film"}], "unpaired_electrons_tried_in_either_method": [1], "starts": {"HSE06": 2, "r²SCAN": 30}, "largest_force_ev_per_angstrom": 0.027, "relaxed_positions_of_atoms_that_moved_over_0.15_angstrom": {"Hf1": [4.9, 10.91, 4.13], "Hf3": [7.84, 6.92, 6.14], "Hf4": [5.23, 2.93, 9.6], "Hf5": [-0.3, 10.35, 7.04], "Hf6": [8.54, 8.28, 3.0], "Hf7": [7.32, 10.89, 1.79], "Hf8": [6.55, -0.51, 10.48], "Hf10": [2.4, 3.9, 10.44], "Hf11": [5.07, 8.63, 0.99], "Hf13": [10.61, 3.05, 8.38], "Hf14": [0.61, 7.7, 10.32], "Hf15": [10.69, 0.38, 3.63], "Hf16": [7.05, 2.99, 0.98], "Hf17": [0.97, 6.31, 6.8], "Hf18": [8.12, 11.99, 7.91], "Hf19": [4.75, 5.41, 1.8], "Hf20": [4.41, 7.85, 6.12], "N21": [0.76, 8.47, 7.49], "N22": [6.28, 3.81, 11.04], "N23": [5.26, 6.71, -0.02], "N24": [9.93, 6.59, 5.93], "N27": [2.98, 4.1, 3.11], "N28": [3.23, 6.63, 4.73], "N32": [8.45, 10.58, 6.59], "N33": [3.2, 6.73, 7.51], "N35": [3.98, 9.15, 4.46], "N36": [0.66, 7.89, 0.66], "N37": [3.03, 9.26, 0.74], "N38": [6.96, 5.33, 1.5], "O41": [4.28, 1.66, 3.99], "O42": [7.65, 6.65, 3.89], "O43": [3.15, 1.82, 1.67], "O44": [7.97, 7.42, 8.03], "O45": [10.38, 0.71, 11.41], "O46": [9.04, 3.01, 0.85], "O48": [5.71, 6.31, 6.26], "O49": [10.1, 6.45, 9.49], "O51": [3.09, 4.9, 0.7], "O52": [0.71, 1.8, 2.88], "O53": [1.57, -0.28, 8.47], "O55": [3.78, 0.92, 8.65], "O57": [6.68, 1.06, 0.44], "O58": [7.35, 1.69, 2.87], "O59": [5.57, 5.19, 3.64], "O60": [5.35, 10.46, 2.13], "O61": [0.45, -0.24, 5.58], "O62": [5.09, 0.3, 6.38], "O63": [1.82, 8.36, 3.02], "O64": [3.51, 9.55, 7.26], "O65": [9.46, 1.8, 4.4], "O66": [8.09, 4.02, 3.53], "O68": [9.98, 7.17, 2.48], "O69": [0.85, 10.48, 1.84], "O70": [10.22, 1.0, 8.04], "O71": [5.76, -0.87, 8.66], "O72": [5.57, 6.94, 8.89], "O73": [8.65, 8.66, 4.98], "O74": [7.13, 2.53, 5.45], "O75": [7.07, 8.71, 1.74], "O76": [5.22, 3.28, 1.97], "O77": [12.17, 4.93, 5.02], "O78": [6.4, 8.69, 6.03], "O79": [10.4, 9.32, 10.2], "O80": [0.51, 4.74, 7.86], "O81": [3.75, 2.53, 10.79], "O82": [7.94, 4.93, 6.21], "O83": [9.09, 10.26, 2.75], "O84": [6.56, 1.39, 9.35], "O85": [7.03, 8.66, 10.23], "O86": [6.03, 3.62, 7.61], "O88": [1.06, 5.64, 2.3], "O89": [8.5, 10.47, 0.16], "O90": [8.55, 2.85, 7.59], "Si92": [-0.01, 6.6, 1.49], "Si94": [2.8, 4.96, 4.65], "Si96": [8.05, 2.47, 4.11], "Si97": [4.6, -0.22, 7.79], "Si98": [7.1, 5.31, 3.19], "Si99": [7.52, 9.75, 5.51], "Si101": [2.11, 9.21, 8.14], "Si104": [3.24, 7.9, 3.63], "Si105": [7.08, 7.32, 9.36], "Si106": [7.38, 3.55, 6.71], "Si107": [6.69, 5.71, -0.19], "Si109": [3.94, 2.63, 2.77], "Ag110": [10.11, 5.09, 4.19]}}, {"charge": "−3", "unpaired_electrons": 0, "carriers": "on or beside the defect", "lowest_of_the_charges_tried_at_fermi_levels": "above 2.50 eV", "formation_energy_in_r2scan_ev": 12.1, "correction_included_in_hse06_ev": 0.37, "bonds_of_the_added_Ag": "O at 2.23, N at 2.28, O at 2.37 Å", "other_minima": [{"uncorrected_energy_over_this_in_hse06_ev": 0.31, "unpaired_electrons": 0}], "unpaired_electrons_tried_in_either_method": [0, 2], "starts": {"HSE06": 2, "r²SCAN": 24}, "largest_force_ev_per_angstrom": 0.041, "relaxed_positions_of_atoms_that_moved_over_0.15_angstrom": {"Hf1": [4.89, 10.92, 4.15], "Hf3": [7.96, 6.87, 6.12], "Hf4": [5.21, 2.91, 9.61], "Hf5": [-0.33, 10.28, 7.1], "Hf6": [8.54, 8.25, 2.98], "Hf7": [7.31, 10.88, 1.78], "Hf8": [6.54, -0.53, 10.47], "Hf9": [1.37, 1.25, 1.08], "Hf10": [2.4, 3.91, 10.42], "Hf11": [5.06, 8.62, 1.02], "Hf13": [10.59, 3.03, 8.41], "Hf14": [0.61, 7.7, 10.25], "Hf15": [10.68, 0.32, 3.67], "Hf16": [7.05, 2.99, 0.99], "Hf17": [0.79, 6.32, 6.78], "Hf18": [8.12, 11.99, 7.91], "Hf19": [4.75, 5.4, 1.8], "Hf20": [4.42, 7.84, 6.11], "N21": [0.74, 8.43, 7.66], "N22": [6.28, 3.8, 11.03], "N23": [5.28, 6.71, 0.02], "N24": [9.92, 6.6, 5.88], "N27": [2.98, 4.1, 3.12], "N28": [3.23, 6.64, 4.73], "N29": [2.62, 8.67, 9.73], "N32": [8.43, 10.52, 6.63], "N33": [3.27, 6.76, 7.54], "N35": [3.96, 9.16, 4.44], "N36": [0.68, 7.89, 0.62], "N37": [3.05, 9.28, 0.78], "N38": [6.97, 5.3, 1.5], "N40": [0.99, 3.4, 0.71], "O41": [4.28, 1.68, 4.01], "O42": [7.67, 6.62, 3.87], "O43": [3.15, 1.81, 1.69], "O45": [10.38, 0.68, 11.45], "O46": [9.04, 3.0, 0.88], "O48": [5.69, 6.31, 6.24], "O49": [10.1, 6.41, 9.49], "O51": [3.09, 4.89, 0.7], "O52": [0.73, 1.75, 2.94], "O53": [1.56, -0.29, 8.51], "O55": [3.75, 0.92, 8.67], "O57": [6.69, 1.05, 0.42], "O58": [7.34, 1.67, 2.86], "O59": [5.57, 5.19, 3.64], "O60": [5.35, 10.46, 2.15], "O61": [0.41, -0.32, 5.62], "O62": [5.07, 0.32, 6.4], "O63": [1.79, 8.34, 3.01], "O64": [3.46, 9.56, 7.24], "O65": [9.44, 1.75, 4.41], "O66": [8.07, 3.97, 3.53], "O68": [10.02, 7.19, 2.46], "O70": [10.21, 0.97, 8.03], "O71": [5.68, -0.91, 8.69], "O72": [5.61, 6.84, 8.93], "O73": [8.59, 8.69, 4.92], "O74": [7.11, 2.45, 5.46], "O75": [7.05, 8.7, 1.75], "O76": [5.21, 3.27, 1.97], "O77": [12.17, 4.92, 5.02], "O78": [6.36, 8.72, 6.05], "O79": [10.37, 9.31, 10.18], "O80": [0.48, 4.69, 7.88], "O81": [3.74, 2.52, 10.8], "O82": [7.82, 4.88, 6.15], "O83": [9.08, 10.26, 2.74], "O84": [6.53, 1.35, 9.32], "O85": [7.05, 8.65, 10.18], "O86": [6.0, 3.57, 7.62], "O88": [1.09, 5.67, 2.29], "O89": [8.49, 10.43, 0.16], "O90": [8.53, 2.84, 7.59], "Si92": [0.02, 6.61, 1.48], "Si94": [2.8, 4.97, 4.67], "Si96": [8.03, 2.42, 4.12], "Si97": [4.56, -0.22, 7.8], "Si98": [7.1, 5.28, 3.19], "Si99": [7.48, 9.75, 5.52], "Si101": [2.13, 9.2, 8.18], "Si104": [3.22, 7.9, 3.64], "Si105": [7.11, 7.28, 9.35], "Si106": [7.34, 3.51, 6.7], "Si107": [6.7, 5.7, -0.18], "Si109": [3.94, 2.63, 2.79], "Ag110": [10.07, 5.0, 4.27]}}]}